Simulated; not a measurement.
{"formula": "Ti4Nb2Sn3C3", "space_group": "C2/c", "property": "electric field gradients and quadrupole couplings", "method": {"name": "r²SCAN", "program": "dft", "known_error": "In our tests on 74 crystals, 83 quadrupole couplings of various elements lay typically 10% from the measured ones, and within 25% four times in five, though small ones can be far off."}, "notes": ["The gradients are for atoms at rest. Vzz is the tensor's principal value of largest size. A coupling is the size of eQVzz/h, for the isotope's tabulated quadrupole moment Q (Stone, IAEA, INDC(NDS)-0833, 2021). A site's number counts its element's sites in the structure's order.", "Spin–orbit coupling is left out, which can move the gradients at and beside Sn. In our tests it moved some heavy elements' by next to nothing, and Bi's in Bi₂Se₃ by over half."], "structure": {"cell": {"a": 9.509, "b": 5.498, "c": 14.257, "beta": 102.76}, "sites": [["Ti", "8f", 0.1106, 0.0809, 0.0826], ["Ti", "8f", 0.2214, 0.0846, 0.4174], ["Nb", "8f", 0.057, 0.4154, 0.9167], ["Sn", "4e", 0, 0.9204, 0.25], ["Sn", "8f", 0.1686, 0.4143, 0.2497], ["C", "4c", 0.25, 0.25, 0], ["C", "8f", 0.0849, 0.2455, 0.5]], "relaxed_in": "r²SCAN", "starting_structure": "a calculated one from the Open Quantum Materials Database"}, "values": {"sites": {"Ti1": {"Vzz_1e21_V_per_m2": 1.52, "asymmetry": 0.28, "isotope": "49Ti", "quadrupole_coupling_size_MHz": 9.1, "highest_NQR_line_MHz": 1.93}, "Ti2": {"Vzz_1e21_V_per_m2": 1.54, "asymmetry": 0.19, "isotope": "49Ti", "quadrupole_coupling_size_MHz": 9.18, "highest_NQR_line_MHz": 1.96}, "Nb": {"Vzz_1e21_V_per_m2": 3.12, "asymmetry": 0.29, "Vzz_axis": "at 60° to its shortest bond (to C)", "isotope": "93Nb", "quadrupole_coupling_size_MHz": 24.1, "highest_NQR_line_MHz": 4.0}, "Sn1": {"Vzz_1e21_V_per_m2": -27.9, "asymmetry": 0.06}, "Sn2": {"Vzz_1e21_V_per_m2": -28.0, "asymmetry": 0.05}, "C1": {"Vzz_1e21_V_per_m2": -0.45, "asymmetry": 0.69}, "C2": {"Vzz_1e21_V_per_m2": 0.24, "asymmetry": 0.35}}}, "ground_state": {"method": "r²SCAN", "program": "dft", "energy_above_hull_meV_per_atom": 0, "magnetic_order": "none"}, "notes_on_the_results": {"notes": ["By Löwdin's projections, Nb's d orbitals hold 4.24 electrons, and dxy + dx²−y² − (dxz + dyz)/2 − dz² is −0.02, with z along the axis of Vzz. These counts move charge from anions to cations, so they compare only between sites with like neighbours, and to about 0.03 electron. A positive imbalance makes Vzz more positive, but uneven p orbitals, which aren't counted, often outweigh it.", "At Ti1, Ti2, Sn1, Sn2, C1 and C2, a coarser mesh of k-points may change the gradient by up to a quarter, or by 0.04 × 10²¹ V/m² where it is small."]}, "run_times": {"this_property": ["r²SCAN single point with electric field gradients, 2 runs (24 atoms): 23 s (243 k-points) and 47 s (576 k-points) on 16 vCPUs (AMD EPYC).", "r²SCAN single point (24 atoms, 243 k-points): 29 s on 16 vCPUs (AMD EPYC).", "Together these used 26 vCPU-minutes."]}}